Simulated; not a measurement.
{"material": "R-3c InF₃(10-14) on F-43m CdSe(110)", "family": "junctions of semiconductors and insulators", "design": {"substrate": "CdSe F-43m", "film": "InF3", "fit": 1}, "method": "One abrupt interface between two stoichiometric slabs in vacuum, at 0 K, with the film strained to the substrate. Indices are on the axes of each space group's standard setting. Each crystal was relaxed beforehand in r²SCAN+rVV10 in VASP. The learned potential PET-MAD ranked its faces and endings, and with D3 chose the arrangement, and but for magnetic metals and some other magnets set the film's thinning and inner displacements and each slab's far face, which DFT holds as they are. r²SCAN+rVV10 in our DFT code (PAW, 480 eV, dipole correction) relaxed up to 6 Å on each side of the interface, and the same atoms of each slab alone, for up to three pairs of endings. The values are those of the pair with the highest work of separation less the cost of its two cuts, which is the potential's less what the bare slabs gain in DFT. Band edges are those of the unstrained bulk crystals in HSE06, plus any spin–orbit shift from r²SCAN in VASP, lined up by the atoms' potentials in each slab's middle, and followed to the interface along any field there.", "check_against_measurements": {"summary": "The valence offsets were compared with published measurements on 103 pairs, whatever face was measured, and the conduction offsets on 40, many of them derived from measured gaps. They were 0.91 and 0.93 eV off (root mean square). Half of the valence offsets were within 0.38 eV, but 19 missed by over 1 eV, and the worst by 3.9 eV. Sorted afterwards, those with a face that is said to be made neutral by a partly filled plane, or with a warning of a field, did no better than predicting no change, and those with a gap of over 6 eV were about 1.2 eV off. The work and the dipole are unchecked. About a fifth of the library was added after this comparison: most of its magnets, ordered alloys and semimetals, every crystal of over 24 atoms, and those with Pr, Nd or a noble gas.", "properties": {"valence offset": {"bar": "missed, with a mean error in a change of 0.92 eV, against a bar of 0.35 and 1.76 for predicting no change", "least_change_taken_as_resolved": "0.95 eV"}, "conduction offset": {"bar": "missed, with a mean error in a change of 0.70 eV, against a bar of 0.35 and 1.42 for predicting no change", "least_change_taken_as_resolved": "0.95 eV"}}}, "known_limit": "Our DFT code often warns that a k-mesh, which is shifted off Γ, lacks the crystal's symmetry. For 107 bulk crystals with that warning, the HSE06 gaps were within 0.1 eV of VASP's. Its effect on the slabs is untested.", "warnings": ["Nothing tests how far the two crystals would react in time, or whether this interface could be grown. Other faces, endings or oxygen contents can give very different values."], "caution": "Some of these results are doubtful; see the notes after them.", "substrate": {"formula": "CdSe", "space_group": "F-43m", "lattice_lengths_A": [6.111, 6.111, 6.111], "face": "(110)", "cells_in_the_ending": 1, "outer_planes_before_relaxing": "CdSe, CdSe at 2.2 Å", "on_the_relaxed_bare_face": "each element's outermost atom lies at a depth of 0.0 Å for Se and 0.7 Å for Cd", "hse06_gap_eV": 1.39, "r2scan_rvv10_gap_without_spin_orbit_coupling_eV": 1.01, "spin_orbit_coupling_included": true, "bare_ionisation_energy_eV": 6.19, "bare_electron_affinity_eV": 4.8}, "film": {"formula": "InF3", "space_group": "R-3c", "lattice_lengths_A": [5.083, 5.083, 14.821], "face": "(10-14)", "cells_in_the_ending": 1, "outer_planes_before_relaxing": "F₂, In₂F₂ at 1.0 Å, F₂ at 1.9 Å, F₂ at 2.8 Å", "on_the_relaxed_bare_face": "each element's outermost atom lies at a depth of 0.0 Å for F and 1.6 Å for In", "note": "The lattice lengths are the unstrained crystal's, and the bare levels the strained film's.", "hse06_gap_eV": 6.44, "r2scan_rvv10_gap_without_spin_orbit_coupling_eV": 5.04, "spin_orbit_coupling_included": true, "bare_ionisation_energy_eV": 11.95, "bare_electron_affinity_eV": 5.51}, "fit": "2 cells of InF₃(10-14) on 3 of CdSe(110), with [20-2-1] along [1-1-2], in 79.2 Å² and 178 atoms; the film is strained by +4.1% and −2.4% in the plane and −1.5% along its normal", "values": {"valence_offset_eV": -4.73, "conduction_offset_eV": 0.32, "work_of_separation_J_per_m2": 0.83, "shortest_distance_across_A": 2.25, "interface_dipole_eV": 1.04, "alignment": "straddling (type I), with the lower conduction edge in CdSe and the higher valence edge in CdSe"}, "standard_errors": {}, "definitions": {"valence_offset_eV": "The film's valence edge less the substrate's.", "conduction_offset_eV": "The film's conduction edge less the substrate's.", "work_of_separation_J_per_m2": "The energy to part the interface into two relaxed slabs, with the film still strained.", "shortest_distance_across_A": "The shortest distance between an atom of the substrate and one of the film.", "interface_dipole_eV": "How far joining raises the film's levels against the substrate's, from where a common vacuum level puts them."}, "search": ["the learned potential PET-MAD, with D3's dispersion, relaxed 32 placings, and has a work of separation of 0.89 J/m² for this one", "CdSe ends, before relaxing and in one cell of its face, in CdSe, CdSe at 2.2 Å", "InF₃ ends, before relaxing and in one cell of its face, in F₂, In₂F₂ at 1.0 Å, F₂ at 1.9 Å, F₂ at 2.8 Å"], "other_endings": [], "bonding": "shortest distance across 2.25 Å (F–Cd, the film's atom first); contacts within 1.17 times their covalent radii and 0.7 Å of both atoms' shortest: F–Cd 3.8 per nm² at 2.25–2.31 Å, In–Se 2.5 per nm² at 2.64–2.74 Å", "structure": {"cell_A": [[4.321, 6.111, 0.0], [-8.642, 6.111, 0.0], [0.0, 0.0, 56.0]], "symbols": "Cd Se Cd Se Cd Se Cd Se Cd Se Cd Se Cd Se Cd Se Cd Se Cd Se Cd Se Cd Se Cd Se Cd Se Cd Se Cd Se Cd Se Cd Se Cd Se Cd Se Cd Se Cd Se Cd Se Cd Se Cd Se Cd Se Cd Se Cd Se Cd Se Cd Se Cd Se Cd Se Cd Se F F In In F F F F F F In In F F F F F F In In F F F F F F In In F F F F F F In In F F F F F F In In F F F F F F In In F F F F F F In In F F F F F F In In F F F F F F In In F F F F F F In In F F F F F F In In F F F F F F In In F F F F F F In In F F F F", "substrate_atoms": 66, "positions_from_the_learned_potential_A": [[-4.32, 6.59, 7.38], [-2.15, 7.8, 6.64], [-2.16, 9.18, 8.87], [-4.32, 10.71, 9.04], [-4.32, 6.15, 11.2], [-2.16, 7.68, 11.11], [-2.16, 9.17, 13.3], [-4.32, 10.69, 13.3], [-4.32, 6.11, 15.46], [-2.16, 7.64, 15.46], [-2.16, 9.17, 17.62], [-4.32, 10.69, 17.62], [-4.32, 6.11, 19.78], [-2.16, 7.64, 19.78], [-2.16, 9.17, 21.94], [-4.32, 10.69, 21.94], [-4.33, 6.11, 24.11], [-2.15, 7.6, 24.02], [-2.22, 9.19, 26.14], [-4.32, 10.78, 26.14], [-4.34, 6.43, 28.02], [-2.29, 7.94, 28.34], [0.0, 0.48, 7.38], [-6.48, 7.8, 6.64], [2.17, 3.07, 8.87], [0.0, 4.6, 9.04], [0.01, 0.04, 11.2], [-6.48, 7.68, 11.11], [2.16, 3.06, 13.3], [-0.0, 4.58, 13.3], [0.0, 0.0, 15.46], [-6.48, 7.64, 15.46], [2.16, 3.06, 17.62], [-0.0, 4.58, 17.62], [-0.0, 0.0, 19.78], [-6.48, 7.64, 19.78], [2.16, 3.06, 21.94], [-0.0, 4.58, 21.94], [-0.04, 0.14, 24.03], [-6.45, 7.7, 24.17], [2.2, 3.17, 26.4], [-0.06, 4.47, 26.1], [-8.51, 6.15, 28.32], [-6.55, 7.83, 28.64], [0.0, 6.59, 7.38], [-2.15, 1.69, 6.64], [-2.16, 3.07, 8.87], [-4.32, 4.6, 9.04], [0.01, 6.15, 11.2], [-2.16, 1.57, 11.11], [-2.16, 3.06, 13.3], [-4.32, 4.58, 13.3], [0.0, 6.11, 15.46], [2.16, 7.64, 15.46], [-2.16, 3.06, 17.62], [-4.32, 4.58, 17.62], [0.0, 6.11, 19.78], [-2.16, 1.53, 19.78], [-2.16, 3.06, 21.94], [-4.32, 4.58, 21.94], [0.05, 6.14, 24.07], [-2.2, 1.63, 24.2], [-2.18, 3.0, 26.62], [-4.31, 4.55, 26.23], [-0.41, 6.21, 28.03], [2.04, 7.24, 28.51], [-4.35, 10.58, 49.36], [-0.45, 3.41, 49.31], [-6.03, 6.33, 47.84], [-3.95, 9.4, 47.87], [-5.76, 8.4, 47.67], [2.22, 7.35, 47.76], [1.34, 4.77, 46.97], [-7.87, 6.69, 46.98], [-0.7, 2.96, 46.06], [-4.54, 10.29, 46.07], [2.28, 4.41, 45.11], [0.15, 1.33, 45.11], [2.67, 6.44, 45.09], [-6.72, 8.5, 45.07], [-7.52, 5.87, 44.17], [0.48, 4.81, 44.17], [-5.37, 10.24, 43.29], [-0.46, 2.17, 43.3], [-6.59, 5.59, 42.33], [-4.43, 8.64, 42.33], [-6.21, 7.61, 42.34], [1.67, 6.62, 42.33], [0.83, 3.99, 41.36], [-8.4, 5.95, 41.36], [-1.31, 2.23, 40.5], [-5.05, 9.44, 40.51], [1.79, 3.69, 39.54], [-0.37, 0.63, 39.54], [2.17, 5.71, 39.54], [-7.24, 7.77, 39.53], [-3.76, 11.26, 38.57], [-0.02, 4.05, 38.57], [-5.9, 9.49, 37.71], [-0.99, 1.43, 37.71], [-2.79, 10.95, 36.75], [-4.96, 7.9, 36.75], [-6.73, 6.86, 36.75], [1.14, 5.87, 36.74], [0.3, 3.25, 35.78], [-4.6, 11.31, 35.78], [-1.85, 1.55, 34.89], [-5.53, 8.68, 34.89], [1.31, 2.99, 33.98], [3.44, 6.06, 34.01], [1.66, 5.02, 34.01], [-7.73, 7.07, 33.96], [-4.4, 10.5, 33.02], [-0.38, 3.44, 32.84], [-6.41, 8.71, 32.1], [3.08, 6.89, 32.12], [-3.32, 10.1, 31.34], [-5.55, 7.08, 31.15], [-7.33, 6.03, 31.24], [1.16, 5.16, 31.28], [-0.82, 4.29, 29.2], [-4.32, 10.46, 29.62], [-0.03, 7.52, 49.36], [-4.77, 6.47, 49.31], [-1.71, 3.27, 47.84], [0.37, 6.35, 47.87], [-1.44, 5.35, 47.67], [-2.1, 10.41, 47.76], [-2.98, 7.82, 46.97], [-3.55, 3.64, 46.98], [-5.02, 6.02, 46.06], [-0.22, 7.23, 46.07], [-2.04, 7.46, 45.11], [-4.18, 4.38, 45.11], [-1.65, 9.49, 45.09], [-2.4, 5.44, 45.07], [-3.2, 2.82, 44.17], [-3.84, 7.87, 44.17], [-1.05, 7.18, 43.29], [-4.78, 5.23, 43.3], [-2.27, 2.53, 42.33], [-0.11, 5.59, 42.33], [-1.88, 4.55, 42.34], [-2.65, 9.68, 42.33], [-3.49, 7.05, 41.36], [-4.08, 2.89, 41.36], [-5.63, 5.28, 40.5], [-0.73, 6.38, 40.51], [-2.53, 6.74, 39.54], [-4.69, 3.69, 39.54], [-2.15, 8.76, 39.54], [-2.92, 4.72, 39.53], [0.56, 8.2, 38.57], [-4.34, 7.1, 38.57], [-1.58, 6.44, 37.71], [-5.31, 4.48, 37.71], [1.53, 7.9, 36.75], [-0.64, 4.84, 36.75], [-2.41, 3.81, 36.75], [-3.18, 8.93, 36.74], [-4.02, 6.3, 35.78], [-0.28, 8.26, 35.78], [-6.18, 4.48, 34.88], [-1.25, 5.65, 34.9], [-3.09, 6.01, 34.0], [-0.84, 9.02, 33.96], [-2.66, 8.04, 33.87], [-3.42, 3.98, 33.93], [0.23, 7.59, 32.85], [-4.91, 6.31, 32.97], [-2.2, 5.81, 32.16], [-1.45, 9.76, 32.05], [1.33, 7.32, 31.09], [-0.86, 4.61, 31.2], [-2.49, 3.24, 31.13], [-3.75, 8.12, 31.19], [-4.72, 5.55, 30.06], [-0.57, 6.7, 30.41]], "relaxed_positions_A": [[-4.32, 6.59, 7.38], [-2.15, 7.8, 6.64], [-2.16, 9.18, 8.87], [-4.32, 10.71, 9.04], [-4.32, 6.15, 11.2], [-2.16, 7.68, 11.11], [-2.16, 9.17, 13.3], [-4.32, 10.69, 13.3], [-4.32, 6.11, 15.46], [-2.16, 7.64, 15.46], [-2.16, 9.17, 17.62], [-4.32, 10.69, 17.62], [-4.32, 6.11, 19.78], [-2.16, 7.64, 19.78], [-2.16, 9.17, 21.94], [-4.32, 10.69, 21.94], [-4.33, 6.11, 24.08], [-2.16, 7.62, 24.06], [-2.22, 9.2, 26.16], [-4.33, 10.78, 26.13], [-4.35, 6.42, 28.01], [-2.32, 7.97, 28.42], [0.0, 0.48, 7.38], [-6.48, 7.8, 6.64], [2.17, 3.07, 8.87], [0.0, 4.6, 9.04], [0.01, 0.04, 11.2], [-6.48, 7.68, 11.11], [2.16, 3.06, 13.3], [0.0, 4.58, 13.3], [0.0, 0.0, 15.46], [-6.48, 7.64, 15.46], [2.16, 3.06, 17.62], [0.0, 4.58, 17.62], [0.0, 0.0, 19.78], [-6.48, 7.64, 19.78], [2.16, 3.06, 21.94], [0.0, 4.58, 21.94], [-0.03, 0.13, 24.01], [-6.46, 7.69, 24.18], [2.19, 3.17, 26.36], [-0.07, 4.5, 26.11], [-8.54, 6.17, 28.27], [-6.56, 7.82, 28.66], [0.0, 6.59, 7.38], [-2.15, 1.69, 6.64], [-2.16, 3.07, 8.87], [-4.32, 4.6, 9.04], [0.01, 6.15, 11.2], [-2.16, 1.57, 11.11], [-2.16, 3.06, 13.3], [-4.32, 4.58, 13.3], [0.0, 6.11, 15.46], [2.16, 7.64, 15.46], [-2.16, 3.06, 17.62], [-4.32, 4.58, 17.62], [0.0, 6.11, 19.78], [-2.16, 1.53, 19.78], [-2.16, 3.06, 21.94], [-4.32, 4.58, 21.94], [0.03, 6.14, 24.05], [-2.2, 1.61, 24.19], [-2.19, 3.01, 26.54], [-4.32, 4.55, 26.22], [-0.44, 6.24, 28.03], [2.02, 7.27, 28.48], [-4.34, 10.56, 49.34], [-0.44, 3.39, 49.29], [-6.02, 6.31, 47.82], [-3.94, 9.39, 47.85], [-5.75, 8.39, 47.65], [2.23, 7.34, 47.74], [1.35, 4.75, 46.95], [-7.86, 6.68, 46.96], [-0.69, 2.94, 46.04], [-4.53, 10.27, 46.05], [2.29, 4.39, 45.09], [0.15, 1.31, 45.09], [2.68, 6.42, 45.07], [-6.71, 8.48, 45.05], [-7.51, 5.86, 44.15], [0.49, 4.8, 44.15], [-5.36, 10.22, 43.27], [-0.45, 2.16, 43.28], [-6.58, 5.57, 42.31], [-4.42, 8.62, 42.31], [-6.2, 7.59, 42.32], [1.68, 6.6, 42.31], [0.84, 3.98, 41.34], [-8.39, 5.93, 41.34], [-1.3, 2.21, 40.48], [-5.04, 9.42, 40.49], [1.8, 3.67, 39.52], [-0.36, 0.61, 39.52], [2.18, 5.69, 39.52], [-7.23, 7.76, 39.52], [-3.75, 11.24, 38.55], [-0.01, 4.03, 38.55], [-5.89, 9.48, 37.69], [-0.98, 1.41, 37.7], [-2.79, 10.94, 36.73], [-4.95, 7.88, 36.73], [-6.72, 6.85, 36.73], [1.15, 5.86, 36.72], [0.31, 3.23, 35.76], [-4.59, 11.29, 35.76], [-1.82, 1.5, 34.91], [-5.53, 8.67, 34.9], [1.32, 2.98, 33.95], [3.46, 6.03, 33.96], [1.69, 5.0, 34.07], [-7.72, 7.06, 34.01], [-4.39, 10.46, 32.98], [-0.38, 3.48, 32.87], [-6.42, 8.68, 32.1], [3.11, 6.93, 32.12], [-3.32, 10.06, 31.28], [-5.57, 7.06, 31.1], [-7.33, 5.99, 31.32], [1.2, 5.18, 31.34], [-0.76, 4.28, 29.21], [-4.36, 10.47, 29.61], [-0.02, 7.51, 49.34], [-4.76, 6.45, 49.29], [-1.7, 3.26, 47.82], [0.38, 6.33, 47.85], [-1.43, 5.33, 47.65], [-2.09, 10.39, 47.74], [-2.97, 7.81, 46.95], [-3.54, 3.62, 46.96], [-5.01, 6.0, 46.04], [-0.21, 7.21, 46.05], [-2.03, 7.45, 45.09], [-4.17, 4.36, 45.09], [-1.64, 9.48, 45.07], [-2.39, 5.42, 45.05], [-3.19, 2.8, 44.15], [-3.83, 7.85, 44.15], [-1.04, 7.17, 43.27], [-4.78, 5.21, 43.28], [-2.26, 2.52, 42.31], [-0.1, 5.57, 42.31], [-1.88, 4.54, 42.32], [-2.65, 9.66, 42.31], [-3.49, 7.03, 41.34], [-4.07, 2.87, 41.34], [-5.63, 5.27, 40.48], [-0.72, 6.37, 40.49], [-2.52, 6.73, 39.52], [-4.68, 3.67, 39.52], [-2.14, 8.75, 39.52], [-2.91, 4.7, 39.52], [0.57, 8.19, 38.55], [-4.33, 7.08, 38.55], [-1.57, 6.42, 37.69], [-5.3, 4.47, 37.7], [1.53, 7.88, 36.73], [-0.63, 4.82, 36.73], [-2.4, 3.79, 36.73], [-3.17, 8.91, 36.72], [-4.01, 6.28, 35.76], [-0.27, 8.24, 35.76], [-6.15, 4.45, 34.89], [-1.28, 5.65, 34.92], [-3.11, 6.01, 33.95], [-0.82, 8.99, 33.92], [-2.64, 8.03, 33.92], [-3.41, 3.98, 33.97], [0.29, 7.6, 32.84], [-4.92, 6.3, 32.94], [-2.18, 5.81, 32.16], [-1.46, 9.73, 32.05], [1.37, 7.34, 31.04], [-0.82, 4.63, 31.19], [-2.45, 3.25, 31.16], [-3.76, 8.09, 31.25], [-4.73, 5.5, 30.06], [-0.55, 6.69, 30.43]], "largest_force_eV_per_A": 0.051}, "notes_on_the_results": {"warnings": ["The joined cell has rearranged, moving an atom of F in InF₃ by 2.1 Å, and another search could end elsewhere.", "Alone, the slab of InF₃ has rearranged, moving an atom of F by 1.2 Å. Its bare levels are that slab's, and the work is measured against it.", "The calculated cell of InF₃ differs in shape from its measured one by over 5%, so the fit and the strains may not be the real crystal's."]}, "run_times": ["structure search with the learned potential PET-MAD and D3 (178 atoms): 554 s on 16 vCPUs (AMD EPYC).", "r²SCAN+rVV10 potentials and edges of a bulk crystal in our DFT code, 2 runs (2 to 8 atoms): 6 to 10 s each on 16 vCPUs (AMD EPYC, Intel Xeon).", "HSE06 band edges of a bulk crystal in our DFT code, 2 runs (2 to 8 atoms): 8 to 11 s each on 16 vCPUs (Intel Xeon).", "r²SCAN+rVV10 relaxation of a slab in our DFT code, 3 runs (66 to 178 atoms): 45 to 938 s each on 16 vCPUs (AMD EPYC).", "r²SCAN+rVV10 single point of a slab in our DFT code, 3 runs (66 to 178 atoms): 80 to 264 s each on 16 vCPUs (AMD EPYC, Intel Xeon)."]}